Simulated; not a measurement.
{"formula": "Rb2AcUTe4", "space_group": "P2/m", "property": "Bader charges", "method": {"name": "r²SCAN+rVV10, with Bader's analysis of the density", "program": "our DFT code", "known_error": "In our tests on over 100 crystals, our DFT code's and VASP's mean charges of an element differed by 0.01 e in the median, and by about 0.3 e at most, in perchlorates, where our DFT code's match a calculation with all the electrons."}, "notes": ["A Bader charge is not an oxidation state: in a salt it's usually smaller, and in an alloy it also counts how the atoms share the space.", "Our own script averages the atoms' charges, and gives any maximum of the density on a bond between two like atoms of a non-metal or metalloid to those atoms.", "The values leave out spin–orbit coupling.", "The remaining notes are on the crystal's structure and ground state.", "A partly filled 5f shell has several states in r²SCAN, and a calculation can end in one that is up to 0.1 eV per atom above the lowest, with another gap and another ranking of the magnetic orders.", "The ground state's moments on uranium are the spins alone, without the orbital moments that spin–orbit coupling brings. The real moments on uranium, and their order, may be quite different, or they may vanish.", "The ground state's two gaps alone don't show whether spin–orbit coupling has inverted the bands.", "With spin–orbit coupling a gap in r²SCAN+rVV10 is usually too narrow, unless the bands are inverted, so it needn't be nearer the real one than the gap without.", "r²SCAN+rVV10 can choose the wrong magnetic order, or give one to a crystal that really has none."], "caution": "The crystal's structure or ground state is in some doubt; see the notes after the results.", "values": {"mean_charges_e": {"Rb": 0.78, "Ac": 1.91, "U": 1.74, "Te": -1.3}, "mean_basin_volumes_Å3": {"Rb": 30.3, "Ac": 27.6, "U": 25.4, "Te": 53.8}}, "structure": {"cell": {"a": 8.217, "b": 4.742, "c": 8.874, "beta": 107.96}, "sites": [["Rb", "1a", 0, 0, 0], ["Rb", "1e", 0.5, 0.5, 0], ["Ac", "1f", 0, 0.5, 0.5], ["U", "1g", 0.5, 0, 0.5], ["Te", "2m", 0.2483, 0, 0.7149], ["Te", "2n", 0.2733, 0.5, 0.2906]], "relaxed_in": "r²SCAN+rVV10", "starting_structure": "a calculated one from the Alexandria database"}, "ground_state": {"method": "r²SCAN+rVV10", "program": "our DFT code", "energy_above_hull_meV_per_atom": 7, "magnetic_order": "ferromagnetic", "kind_of_order_is_decided_in_this_method": false}, "notes_on_the_results": {"notes": ["The remaining notes are on the crystal's structure and ground state.", "The magnetic order is undecided, since the lowest states are too close to rank with confidence.", "The gap depends on the order: in r²SCAN+rVV10 and on the same k-points, another state, with opposed spins and no net moment, has a gap that is 0.10 eV wider.", "The magnetic order is in doubt, since the runs that ranked the orders may have filled the orbitals differently.", "In r²SCAN+rVV10, a gap as narrow as this crystal's is often half the real one, or less."]}, "run_times": {"this_property": ["Our DFT code, r²SCAN+rVV10 single point with Bader charges (8 atoms, 128 k-points, spin-polarised): 7.5 min on 16 vCPUs (Intel Xeon)."]}}